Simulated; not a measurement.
{"formula": "Ca2IrIn8", "space_group": "P4/mmm", "property": "Bader charges", "method": {"name": "r²SCAN, with Bader's analysis of the density", "program": "our DFT code", "known_error": "In our tests on over 100 crystals, our DFT code's and VASP's mean charges of an element differed by 0.01 e in the median, and by about 0.3 e at most, in perchlorates, where our DFT code's match a calculation with all the electrons."}, "notes": ["Sites are numbered by element in the order of the structure's list, and are given only where an element's atoms differ by 0.05 e or more.", "A Bader charge is not an oxidation state: in a salt it's usually smaller, and in an alloy it also counts how the atoms share the space.", "Our own script averages the atoms' charges, and gives any maximum of the density on a bond between two like atoms of a non-metal or metalloid to those atoms.", "Electrons between the atoms, as in an electride, count as an atom's unless the density has a maximum there.", "The values leave out spin–orbit coupling."], "structure": {"cell": {"a": 4.669, "c": 12.186}, "sites": [["Ca", "2g", 0, 0, 0.3062], ["Ir", "1a", 0, 0, 0], ["In", "2e", 0, 0.5, 0.5], ["In", "2h", 0.5, 0.5, 0.3056], ["In", "4i", 0, 0.5, 0.1218]], "relaxed_in": "r²SCAN", "starting_structure": "a calculated one from the Alexandria database"}, "values": {"mean_charges_e": {"Ca": 1.29, "Ir": -1.38, "In": -0.15}, "charges_of_unlike_sites_e": {"In1": -0.39, "In2": -0.49, "In3": 0.14}, "mean_basin_volumes_Å3": {"Ca": 14.3, "Ir": 25.3, "In": 26.5}}, "ground_state": {"method": "r²SCAN", "program": "our DFT code", "energy_above_hull_meV_per_atom": 14, "magnetic_order": "none"}, "run_times": {"this_property": ["Our DFT code, r²SCAN single point with Bader charges (11 atoms, 324 k-points): 29 s on 4 vCPUs (AMD EPYC)."]}}